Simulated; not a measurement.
{"formula": "Ni7Pt5", "space_group": "C2/m", "property": "Bader charges", "method": {"name": "r²SCAN, with Bader's analysis of the density", "program": "our DFT code", "known_error": "In our tests on over 100 crystals, our DFT code's and VASP's mean charges of an element differed by 0.01 e in the median, and by about 0.3 e at most, in perchlorates, where our DFT code's match a calculation with all the electrons."}, "notes": ["Sites are numbered by element in the order of the structure's list, and are given only where an element's atoms differ by 0.05 e or more.", "A Bader charge is not an oxidation state: in a salt it's usually smaller, and in an alloy it also counts how the atoms share the space.", "Our own script averages the atoms' charges, and gives any maximum of the density on a bond between two like atoms of a non-metal or metalloid to those atoms.", "Electrons between the atoms, as in an electride, count as an atom's unless the density has a maximum there.", "The values leave out spin–orbit coupling.", "The remaining notes are on the crystal's structure and ground state.", "Another structure of this formula, one from Alexandria in space group P2, lies 24 meV per atom below the crystal.", "r²SCAN can give a metal moments that are too large, or that the real one lacks, and can choose the wrong order."], "structure": {"cell": {"a": 13.402, "b": 2.675, "c": 9.762, "beta": 118.13}, "sites": [["Ni", "2a", 0, 0, 0], ["Ni", "4i", 0.1316, 0, 0.7459], ["Ni", "4i", 0.1671, 0, 0.4983], ["Ni", "4i", 0.47, 0, 0.7409], ["Pt", "2d", 0, 0.5, 0.5], ["Pt", "4i", 0.1961, 0, 0.258], ["Pt", "4i", 0.3421, 0, 0.0099]], "relaxed_in": "r²SCAN", "starting_structure": "a calculated one from the Alexandria database"}, "values": {"mean_charges_e": {"Ni": 0.32, "Pt": -0.45}, "charges_of_unlike_sites_e": {"Ni1": 0.4, "Ni2": 0.31, "Ni3": 0.34, "Ni4": 0.28, "Pt1": -0.55, "Pt2": -0.48, "Pt3": -0.37}, "mean_basin_volumes_Å3": {"Ni": 10.4, "Pt": 16.3}}, "ground_state": {"method": "r²SCAN", "program": "our DFT code", "energy_above_hull_meV_per_atom": 47, "magnetic_order": "ferromagnetic"}, "run_times": {"this_property": ["Our DFT code, r²SCAN single point with Bader charges (12 atoms, 576 k-points, spin-polarised): 1.7 min on 16 vCPUs (AMD EPYC)."]}}